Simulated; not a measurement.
{"formula": "YNpAs2", "space_group": "P4/mmm", "property": "optical response and colour of a metal", "method": {"name": "r²SCAN", "program": "dft", "known_error": "In our tests on 21 metals, its reflectance near 633 nm missed the measured one by 4 percentage points in the median, but by 19 to 28 in copper, TiN and AuAl₂, and in an earlier test by 38 in VN."}, "notes": ["The spectrum is that of independent particles, without local fields or spin–orbit coupling. The free electrons' damping isn't calculated, but taken as 0.1 eV. The transitions between bands are smeared by 0.1 eV, and their lifetimes, which would smooth peaks and dips, are left out.", "A reflectance is a flat surface's at normal incidence, and the colour is that of its mirror reflection in daylight. They and ε are means over polarisations. The film is free-standing and has that mean ε, and the sunlight is AM1.5G. The sphere is far smaller than the wavelength, and a value for a range is a mean over photon energy. The dip is the lowest clear local minimum from 390 to 750 nm, and its place is only rough.", "The lowest plasmon is taken as the first energy at which ε₁ rises through zero with an ε₂ under 2, or under 5 if that zero is sharp. The strongest peak of energy loss can lie far higher. Over 8 eV ε₁ often grazes zero, so the plasmon can be many eV wide, and another zero could have counted. Its energy hasn't been tested against measurement.", "The remaining notes are on the crystal's structure and ground state.", "A partly filled 5f shell has several states in r²SCAN, and a calculation can end in one that is up to 0.1 eV per atom above the lowest, with another gap and another ranking of the magnetic orders. In our tests, r²SCAN's volumes for metals with moments on uranium, plutonium or americium ran from 6% too small to 15% too large.", "The ground state's moments on neptunium are the spins alone, without the orbital moments that spin–orbit coupling brings. The real moments on neptunium, and their order, may be quite different, and in many such metals they vanish.", "DFT can miss strong correlation in the 5f bands of neptunium, so the real states at the Fermi level may be quite different.", "r²SCAN can give a metal moments that are too large, or that the real one lacks, and can choose the wrong order."], "caution": "Some of these results are doubtful; see the notes after them.", "values": {"unscreened_plasma_energy_of_free_electrons_eV": 1.71, "polarisation_of_plasmon_and_onset": "across c", "lowest_plasmon_eV": 16.13, "interband_onset_eV": null, "reflectance_percent": {"450 nm": 34, "550 nm": 33, "633 nm": 33, "650 nm": 33}, "permittivity_at_633_nm": {"ε1": 7.5, "ε2": 8.1}, "dip_in_reflectance": {"wavelength_nm": 620, "reflectance_percent": 33}, "interband_ε2": {"0.5 eV": 26, "0.75 eV": 18, "1 eV": 12, "1.25 eV": 9.5, "1.5 eV": 9.1, "2 eV": 8.0, "3 eV": 8.9, "5 eV": 9.3}, "colour_CIELAB": {"L*": 64, "a*": 0, "b*": -1, "C*": 1}, "sunlight_absorbed_by_an_opaque_piece_percent": 63, "daylight_through_a_10_nm_film_percent": 44, "width_of_hyperbolic_range_eV": null, "absorption_of_a_small_sphere_in_water_um2_per_um3": {"400 to 700 nm": 12, "700 to 1350 nm": 7.1}, "mean_interband_ε2_from_800_to_2500_nm": 14}, "structure": {"cell": {"a": 4.167, "c": 5.888}, "sites": [["Y", "1a", 0, 0, 0], ["Np", "1d", 0.5, 0.5, 0.5], ["As", "1b", 0, 0, 0.5], ["As", "1c", 0.5, 0.5, 0]], "relaxed_in": "r²SCAN", "starting_structure": "a calculated one, made by putting other elements into a structure from the Materials Project or the Crystallography Open Database and relaxing it with the learned potential PET-OMat"}, "ground_state": {"method": "r²SCAN", "program": "dft", "energy_above_hull_meV_per_atom": 15, "magnetic_order": "antiferromagnetic"}, "notes_on_the_results": {"notes": ["The plasmon is given for light polarised across c, where the crystal conducts best. That polarisation's ε₁ first rises through zero at 0.28 eV, but with an ε₂ of 45 that is too damped to count as a plasmon. The lowest zero that is sharp, or has little loss, is the plasmon at 16.13 eV.", "Up to 8 eV, the mean ε₂ of the transitions between bands has a local peak of 10 at 3.6 eV. For light polarised across c, the ε₂ of the transitions between bands is already over 1 at 0.3 eV, the lowest energy that is looked at, so no onset is given. A clear window, in which it stays under 1 just above the plasmon, is looked for only where the plasmon lies under 5 eV.", "At 633 nm, depending on the polarisation, the reflectance runs from 29 to 35%, a contrast of 6 points.", "The absorption of a small sphere of it in water has no strong, clear peak between 0.5 and 5 eV, but rises to 39 μm² per μm³ by 5 eV. The sphere's plasmon needs ε₁ near −3.5 and a small ε₂.", "From 0.86 eV to 1.09 eV, ε₁ is negative for one polarisation and positive for another, and that is the widest of several such stretches. But to count as hyperbolic it has to be larger in size than ε₂ in both, and no such range is 0.05 eV wide. Within that stretch it comes nearest at 1.00 eV, where ε is 2.1 + 13i across c and 8.0 + 12i along c.", "These are the figures of the magnetic order that is given, and can change much with that order. The plasma energy and colour can be far off if the moments are false. Correlation, which makes the electrons of a narrow f band heavier, is left out, so the real plasma energies are probably lower. Its magnetic order, with its orbitals, has less symmetry than the structure, and so adds to any difference between polarisations. Domains, or warmth, would average that part out. r²SCAN misplaces the f levels of Np, so the transitions from or to them are unreliable.", "The order of its spins splits polarisations that the structure makes alike, so its contrast between polarisations and any hyperbolic range may owe something to that order, and aren't given as values.", "The remaining notes are on the crystal's structure and ground state.", "In its magnetic order, a distortion strains the crystal by up to 0.5%, which is averaged out in the structure that is given.", "Spin–orbit coupling takes the ground state's density of states at the Fermi level from 0.17 to 0.34 per eV per atom."]}, "run_times": {"this_property": ["r²SCAN single point with independent-particle optics (8 atoms, 432 k-points, 91 empty bands, k·p interpolation between the k-points, spin-polarised): 38 min on 16 vCPUs (Intel Xeon)."]}}